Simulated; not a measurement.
{"property": "adsorption energy", "adsorbate": "NH2", "adsorbate_name": "amino radical", "adsorbate_formula": "H2N", "surface": "bare IrO₂(110)", "series": ["Adsorption of NHx on bare IrO₂(110), changing the number of H", "Adsorption of the radicals CH3, NH2, OH and F on bare IrO₂(110), changing the element", "Adsorption of NH2 on the bare (110) faces of rutile oxides, changing the metal"], "definition": "The energy of the slab with one adsorbate, less those of the relaxed clean slab and the free adsorbate, so that a negative one means binding. It has no zero-point, thermal or spin–orbit term.", "method": "Plane-wave PAW DFT, with a dipole correction and Gaussian smearing of 0.2 eV, extrapolated to none. r²SCAN+rVV10 relaxed the slabs at a cutoff of 570 eV with a shifted 2×2 mesh, and their energies are single points with a Γ-centred 3×3 mesh. rev-vdW-DF2, vdW-DF2 and RPBE each relaxed the lowest structure and its references again, with no search of its own (so a looser form may be lower in it) and with the slab scaled to its own lattice, at 510 eV (570 for vdW-DF2). The free adsorbate is in a box, at Γ with 0.01 eV of smearing. The DFT code's cutoffs are the middle of a smooth edge, and its single points have its search for lower electronic states. Its runs with the adsorbate are spin-polarised, with a free moment.", "slab": "The slab was cut from the bulk crystal, with 3 trilayers. The lowest is held at the bulk's places. Its cell has 72 O and 36 Ir, and one adsorbate on one side, which is 0.83 per nm².", "search": "The learned potential PET-MAD with D3 and another learned potential proposed poses from 208 starts and 24 further moves. DFT took a few steps in 8 trials, and went on to relax 4. The search was for the whole molecule, and didn't look for its reactions, whose products may lie much lower. Starts were put in contact, so a barrier may lie between the gas and a structure here.", "known_errors": "Against 5 measured energies of small molecules on RuO₂, IrO₂ and TiN, r²SCAN+rVV10 failed our check. It missed them by 0.47 eV on average (41% of their mean), mostly binding too strongly. The other methods' errors in the energies were 31% in rev-vdW-DF2, 17% in vdW-DF2 and 36% in RPBE. Against the RPA on its own structures, on Cu, Ru, Mo and TiN, r²SCAN+rVV10 bound molecules more strongly by 0.42 eV on average (44%, in 38 cases), and atoms and radicals by 0.45 eV (12%, in 17). rev-vdW-DF2 did so by 21% and 13%. In 70 random cases, two searches that were at least as thorough as this one differed by over 0.05 eV in five (by up to 1.2 eV, or about 50%), and in a sixth only one of them found a minimum with the molecule whole. So a lower structure is missed in a few per cent or more. In 25 cases, 1.3 to 2 times the area moved the energy by 0.02 eV on average (1%), and 0.19 at most. On ten metallic faces two more held layers moved CO's and O's energies by 0.06 eV on average (2%), and by 0.13 at most.", "notes": ["This thin slab shears by about 0.2 Å across its rows, which a thick one may not."], "adsorption_energy_eV": {"r²SCAN+rVV10": -3.26, "rev-vdW-DF2": -3.3, "vdW-DF2": -2.79, "RPBE": -2.66}, "agreement": "The 4 functionals agree on the sign. They span 0.64 eV, or 20% of r²SCAN+rVV10's value.", "in_r²SCAN+rVV10": {"geometry": {"about": "A bond here is a distance within 0.4 Å of the sum of two covalent radii, or 0.3 Å with H.", "binding": "Its N is bonded to 1 Ir of the surface.", "bonds_to_the_surface": {"adsorbate N (which had bonds to 2 H) to surface Ir (which had 5 O among its neighbours)": {"ang": [1.9], "bond_index_ICOBI": [0.92]}}, "height_of_its_lowest_N_over_the_outermost_O_ang": 0.75, "its_most_changed_bonds_free_and_adsorbed_ang": {"N–H": [[1.026, 1.012], [1.026, 1.013]]}, "angles_free_and_adsorbed_deg": {"at its bonded N": [[102.8], [113.8]]}, "largest_move_in_the_slab_but_for_H_ang": {"O": 0.15}, "shortest_distance_to_its_periodic_images_ang": 9.74}, "parts_of_the_energy_eV": {"straining_the_slab": 0.2, "straining_the_adsorbate": 0.08, "joining_the_two_in_those_shapes": -3.54}, "rVV10's_term_within_the_whole_eV": -0.17, "bader_charges_e": {"net_on_the_adsorbate's_atoms": -0.11, "at_its_closest_bonds_before_and_after": {"adsorbate N (which had bonds to 2 H)": [-0.67, -0.94], "surface Ir (which had 5 O among its neighbours)": [1.64, 1.84]}}, "dipole_of_the_free_adsorbate_debye": 1.77, "work_function_clean_and_covered_eV": [6.08, 5.68], "d_band_centre_of_the_clean_site_from_the_fermi_level_eV": {"Ir": -1.92}, "moments_muB": {"free_adsorbate": 1.0, "clean_slab": 0.0, "slab_with_the_adsorbate": 1.32, "of_which_on_the_adsorbate_by_hirshfeld": 0.39, "largest_on_an_atom_of_the_slab": {"Ir": 0.31}}, "vibrations": {"about": "Harmonic and unscaled. The slab is fixed. Modes against the surface are rough, and those under 100 cm⁻¹ aren't listed.", "free_per_cm": [3455, 3361, 1531], "adsorbed_per_cm": [3607, 3481, 1560, 840, 636, 398, 222, 192, 123], "change_of_zero_point_energy_on_adsorption_eV": 0.17}, "other_relaxed_structures": [{"binding": "Its N is bonded to 2 Ir of the surface.", "closest_bonds": ["adsorbate N (which had bonds to 2 H) to surface Ir (which had 5 O among its neighbours), 2.23 Å", "adsorbate N (which had bonds to 2 H) to surface Ir (which had 5 O among its neighbours), 2.23 Å"], "spin": "Unlike the main structure, this one was calculated without spin, and wasn't tested for a magnetic state.", "energy_from_the_same_zero_eV": -2.63}], "structure": {"about": "In Å, from the slab's nearest atom, with z along the outward normal.", "cell_ang": [[11.395, 0.0, 0.0], [-4.374, 10.522, 0.0], [0.0, 0.0, 26.0]], "adsorbate": ["N -0.06 -0.09 1.90", "H -0.60 0.56 2.46", "H 0.34 -0.85 2.43"], "nearest_atoms_of_the_slab": ["Ir 0.00 0.00 0.00", "O 0.66 -1.90 -0.04", "O -0.65 1.89 0.04", "O -2.00 -0.12 -0.10", "O 1.99 0.13 -0.01", "O -1.75 -2.62 1.15", "O 1.77 2.66 1.15", "Ir -2.63 1.75 -0.12", "Ir 2.63 -1.76 -0.12", "Ir -0.44 -3.51 -0.01", "O 0.88 -4.37 1.15", "O 0.07 0.10 -1.99"]}}, "as_the_other_functionals_relaxed_it": {"rev-vdW-DF2": {"lattice_longer_by_percent": 0.6, "bond_from_its_N_to_Ir_ang": 1.9}, "vdW-DF2": {"lattice_longer_by_percent": 3.3, "bond_from_its_N_to_Ir_ang": 1.95}, "RPBE": {"lattice_longer_by_percent": 1.7, "bond_from_its_N_to_Ir_ang": 1.92}}, "orbital_levels_from_the_vacuum_eV": {"about": "An empty level within 1.2 eV of the vacuum is left out.", "r²SCAN+rVV10": {"free_adsorbate": {"highest_filled": -7.51, "lowest_empty": -3.56}}}, "runs_below": "They are those on the slab with its adsorbate, and any that ran out of memory. The references' had like inputs, and are left out with their warnings. The first steps were stopped after six on purpose, which the DFT code can call a failure.", "run_times": ["relaxations with a learned potential, and not DFT (111 atoms): 26 s on one shared H100.", "search for poses with the learned potential PET-MAD-S 1.6.0 and D3 (111 atoms): 737 s on 16 vCPUs (AMD EPYC).", "r²SCAN+rVV10 first steps from several poses in the DFT code, 2 runs (111 atoms): 606 to 987 s each on 8 vCPUs (AMD EPYC).", "r²SCAN+rVV10 relaxation, 5 runs (111 atoms): 231 to 571 s each on 8 vCPUs (AMD EPYC, Intel Xeon).", "r²SCAN+rVV10 forces at displaced structures, for vibrations, in the DFT code (111 atoms): 1,462 s on 8 vCPUs (AMD EPYC).", "r²SCAN+rVV10 single point (111 atoms): 2,384 s on 16 vCPUs (AMD EPYC).", "run in the DFT code that needed more memory: 3,464 s on 16 vCPUs (AMD EPYC).", "r²SCAN+rVV10 single point (111 atoms): 3,048 s on 32 vCPUs (Intel Xeon).", "r²SCAN+rVV10 single point (111 atoms): 1,242 s on 8 vCPUs (Intel Xeon).", "run in the DFT code that needed more memory, 3 runs: 171 to 1,614 s each on 8 vCPUs (AMD EPYC, Intel Xeon).", "rev-vdW-DF2 relaxation (111 atoms): 730 s on 8 vCPUs (Intel Xeon).", "rev-vdW-DF2 single point (111 atoms): 1,349 s on 16 vCPUs (Intel Xeon).", "vdW-DF2 relaxation (111 atoms): 339 s on 16 vCPUs (AMD EPYC).", "vdW-DF2 single point (111 atoms): 870 s on 16 vCPUs (AMD EPYC).", "RPBE relaxation (111 atoms): 1,012 s on 8 vCPUs (Intel Xeon).", "RPBE single point (111 atoms): 774 s on 16 vCPUs (AMD EPYC).", "r²SCAN+rVV10 forces at displaced structures, for vibrations, in the DFT code (111 atoms): 2,320 s on 16 vCPUs (AMD EPYC)."]}